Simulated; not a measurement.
{"formula": "NiIr2", "space_group": "Immm", "property": "relaxed structure and formation energy", "method": {"name": "r²SCAN", "program": "our DFT code", "known_error": "On alloys and other crystals with few anions or none in our tests, it missed measured formation enthalpies by 0.05 eV per atom and volumes by 1.5% on average."}, "notes": ["A learned potential took the relaxation's first steps, and DFT finished it. No distortion of lower symmetry was looked for, except any that an order of spins or orbitals brings, so the crystal may be unstable against one.", "The values with spin–orbit coupling rest on a further run, with no atom moved. All the others leave it out. In our tests on six compounds, our DFT code and VASP differed by 0.01 eV per atom on average in the coupling's effect on the formation energy.", "The hull is built from a list of measured and predicted phases of these elements, in the same method. Most of those were relaxed by a learned potential and then loosely by DFT, which in a few left the potential's cell as it was.", "In our tests the cohesive energies of 22 transition metals missed by 0.4 eV per atom on average, and a compound carries its elements' errors in proportion.", "The states at the Fermi level are averaged over about 0.1 eV.", "The formation energy is relative to ferromagnetic fcc Ni and fcc Ir.", "Our list of phases has no other structure of this formula, so none was compared."], "values": {"formation_energy_eV_per_atom": -0.007, "energy_above_hull_meV_per_atom": 7, "cohesive_energy_eV_per_atom": 6.31, "band_gap_eV": 0.0, "states_at_fermi_level_per_eV_per_atom": 1.02, "unenhanced_sommerfeld_coefficient_mJ_per_K2_per_mol_of_atoms": 2.41, "density_g_per_cm3": 18.81, "volume_Å3_per_atom": 13.04, "magnetic_order": "none", "formation_energy_with_spin_orbit_eV_per_atom": -0.019, "band_gap_with_spin_orbit_eV": 0.0, "states_at_fermi_level_with_spin_orbit_per_eV_per_atom": 1.03, "dimensions_of_bonding": 3, "is_polar": false, "nearest_neighbours_Å": {"Ir–Ir": 2.59, "Ni–Ir": 2.63}, "neighbours": {"Ni": "10 Ir at 2.63 Å and 2 Ni at 2.70 Å [cuboctahedron]", "Ir": "7 Ir (1 at 2.59, 4 at 2.65 and 2 at 2.70 Å) and 5 Ni at 2.63 Å [cuboctahedron]"}, "lowest_mixture_of_other_formulas": [{"formula": "NiIr", "space_group": "I4_1/amd", "share_of_atoms": 0.667, "formation_energy_eV_per_atom": -0.021, "structure_is_from": "Alexandria"}, {"formula": "Ir", "share_of_atoms": 0.333}], "energy_above_that_mixture_meV_per_atom": 7}, "structure": {"cell": {"a": 2.703, "b": 3.687, "c": 7.849}, "sites": [["Ni", "2a", 0, 0, 0], ["Ir", "4i", 0, 0, 0.3348]], "relaxed_in": "r²SCAN", "before_relaxation": {"source": "a calculated one, made by putting other elements into a structure from the Materials Project or the Crystallography Open Database and relaxing it with the learned potential PET-OMat", "space_group": "Immm", "cell": {"a": 2.712, "b": 3.731, "c": 7.915}, "sites": [["Ni", "2a", 0, 0, 0], ["Ir", "4i", 0, 0, 0.3344]]}}, "notes_on_the_results": {"notes": ["The relaxed crystal is itself among the listed phases, one from Alexandria.", "No lower state came from starting with parallel or opposed spins."]}, "run_times": {"relaxation_and_ground_state": ["The learned potential PET-OMat, first guess at the structure, which DFT may not use (3 atoms): 8 s on 4 vCPUs (Intel Xeon).", "Our DFT code, r²SCAN single point, 15 runs: from 4 s (3 atoms, 1,125 k-points, light settings) to 72 s (6 atoms, 576 k-points, spin-polarised, light settings) on 4 vCPUs, summing to 9.8 min.", "Our DFT code, r²SCAN relaxation, 2 runs (3 atoms): 54 s (6,000 k-points, 6 steps) and 65 s (960 k-points, 5 steps) on 4 vCPUs (AMD EPYC).", "Our DFT code, r²SCAN single point with band energies (3 atoms, 1,125 k-points, bands at 813 k-points): 13 s on 4 vCPUs (Intel Xeon).", "Our DFT code, r²SCAN single point with density of states (3 atoms, 3,888 k-points): 23 s on 4 vCPUs (Intel Xeon).", "Our DFT code, r²SCAN+SOC single point with density of states (3 atoms, 3,888 k-points): 32 s on 16 vCPUs (AMD EPYC).", "Together these used 59 vCPU-minutes."]}}